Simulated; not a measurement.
{"formula": "Mn5Ge3", "space_group": "C2/c", "property": "orbital make-up of the electronic states", "method": {"name": "r²SCAN, with Löwdin's projections of the states", "program": "our DFT code", "known_error": "In our tests on 61 crystals, our DFT code and VASP agreed within 0.05 eV on a centre and 1 point on a share nine times in ten, but another choice of orbitals often changes a share by 10 to 60% of itself, and typically moves a centre by 0.1 eV, or by 0.3 for an early metal's d and 0.7 for a metal's p."}, "notes": ["Our DFT code projects the states on free atoms' orbitals, made orthogonal by Löwdin's method, and our own script averages over energy, so counts and shares are approximate.", "A shell's centre is the mean energy of the middle 80% of its filled states, over all its element's atoms, and its marks are the means around their 10% and 90% points. Its count includes its share of the bonds, so a formally empty shell has one too.", "Energies are from the Fermi level, and states are counted down to −12 eV, or −17 for Ge 4s and Ge 4p. A shell may have gaps between its marks, so its centre is a mean and needn't be a level. Weight in a distant band can pull a mark far out, and the centre too.", "Densities of states are of both spins, and are converged to about 5%, except beside narrow peaks and in dips. Those at the Fermi level are averaged over about 0.1 eV, so beside a steep edge they take in its tail.", "The rest of the states lies in shells that aren't named, such as most elements' outer s, or in no orbital, as between the atoms. Most metals' empty p shells aren't projected on, so their neighbours' counts and shares take in part of that weight.", "The remaining notes are on the crystal's structure and ground state.", "r²SCAN can give a metal moments that are too large, or that the real one lacks, and can choose the wrong order.", "r²SCAN's large moments on Mn made several metals' volumes over 5% too large in our tests."], "structure": {"cell": {"a": 11.656, "b": 7.488, "c": 6.652, "beta": 124.32}, "sites": [["Mn", "4c", 0.25, 0.25, 0], ["Mn", "8f", 0.0853, 0.1913, 0.1628], ["Mn", "8f", 0.1284, 0.4273, 0.5332], ["Ge", "4e", 0, 0.6779, 0.25], ["Ge", "8f", 0.1827, 0.086, 0.5901]], "relaxed_in": "r²SCAN", "starting_structure": "a guess, made by putting other elements into another crystal's structure, and relaxing or resizing it with learned potentials"}, "values": {"filled_shells": {"Mn 3d": {"electrons_per_atom": 5.7, "centre_eV": -2.8, "lower_mark_eV": -4.6, "upper_mark_eV": -0.9}, "Ge 4s": {"electrons_per_atom": 1.5, "centre_eV": -9.38, "lower_mark_eV": -11.0, "upper_mark_eV": -4.7}, "Ge 4p": {"electrons_per_atom": 3.3, "centre_eV": -3.67, "lower_mark_eV": -6.2, "upper_mark_eV": -1.2}}, "states_at_the_fermi_level_per_eV_per_atom": 0.58, "mean_states_per_eV_per_atom_in_ranges_from_the_fermi_level": {"−1.5 to 0 eV": 0.53, "−0.3 to 0 eV": 0.57, "0 to 0.3 eV": 0.68, "0 to 1.5 eV": 0.64}, "shares_at_the_fermi_level_percent": {"Mn 3d": 75, "Ge 4p": 14, "Ge 4s": 3, "the rest": 9}, "states_at_the_fermi_level_per_eV_per_atom_of_its_element": {"Mn 3d": 0.7, "Ge 4s": 0.047, "Ge 4p": 0.21}}, "ground_state": {"method": "r²SCAN", "program": "our DFT code", "energy_above_hull_meV_per_atom": 63, "magnetic_order": "ferromagnetic"}, "notes_on_the_results": {"notes": ["Within 1.5 eV of the Fermi level the density of states, per eV and atom and averaged over about 0.1 eV, is highest (0.80) at the upper end of that range. Within 1.5 eV of the Fermi level it is lowest (0.42) at −1.15 eV.", "The remaining notes are on the crystal's structure and ground state.", "The crystal lies 63 meV per atom above another structure of this formula, one from the Materials Project in space group P6_3/mcm."]}, "run_times": {"this_property": ["Our DFT code, r²SCAN single point with density of states (16 atoms, 252 k-points, 1,452-point k-mesh for the density of states, spin-polarised): 2.7 min on 16 vCPUs (AMD EPYC)."]}}